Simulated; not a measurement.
{"formula": "BiCu3O2(SeO3)2Br", "space_group": "Pmmn", "property": "band gap", "method": {"name": "HSE06, without phonons or spin–orbit coupling, but for the values that name the coupling", "program": "dft", "known_error": "In our tests on nine magnetic oxides of copper, HSE06's gap was always wider than the measured one, by 1.4 eV on average."}, "notes": ["The least direct gap is taken within one spin.", "Excitations within a partly filled d shell can absorb light far below this gap.", "That is with the moments along c, and is only an estimate, since a magnet's band edges may be other states in the two methods.", "Coordinates of k are in the reciprocal axes of the conventional cell.", "The remaining notes are on the crystal's structure and ground state.", "r²SCAN+rVV10 can choose the wrong magnetic order, or give one to a crystal that really has none."], "caution": "The crystal's structure or ground state is in some doubt; see the notes after the results.", "values": {"band_gap_eV": 2.93, "gap_type": "indirect", "valence_top_at": "Γ", "conduction_bottom_at": "zone-boundary point k = (0, 0, 0.5)", "least_direct_gap_eV": 3.08, "least_direct_gap_at": "Γ", "band_gap_with_spin_orbit_eV": 2.89, "sizes_of_the_largest_moments_within_atomic_spheres_μB": {"Cu": 0.75, "O": 0.19}}, "structure": {"origin_choice": 2, "cell": {"a": 6.318, "b": 9.654, "c": 7.22}, "sites": [["Bi", "2a", 0.25, 0.25, 0.2469], ["Cu", "2a", 0.25, 0.25, 0.7934], ["Cu", "4c", 0, 0, 0], ["Se", "4e", 0.25, 0.5562, 0.6071], ["Br", "2b", 0.25, 0.75, 0.1542], ["O", "4e", 0.25, 0.1135, 0.9907], ["O", "4e", 0.25, 0.1181, 0.5878], ["O", "8g", 0.0396, 0.5828, 0.7532]], "relaxed_in": "r²SCAN+rVV10", "starting_structure": "a measured one from the Crystallography Open Database"}, "ground_state": {"method": "r²SCAN+rVV10", "program": "dft", "energy_above_hull_meV_per_atom": 0, "band_gap_eV": 0.91, "band_gap_with_spin_orbit_eV": 0.87, "magnetic_order": "ferromagnetic", "kind_of_order_is_decided_in_this_method": false}, "notes_on_the_results": {"notes": ["Both edges belong to the minority spin.", "The gap with spin–orbit coupling is HSE06's, less the 0.04 eV that the coupling takes from the gap in r²SCAN+rVV10 on this structure.", "The remaining notes are on the crystal's structure and ground state.", "The magnetic order is undecided, since the lowest states are too close to rank with confidence.", "The gap depends on the order: in r²SCAN+rVV10 and on the same k-points, another state, with opposed spins and no net moment, has a gap that is 0.09 eV wider."]}, "run_times": {"this_property": ["HSE06 single point with band energies (30 atoms, 24 k-points, bands at 5 k-points, spin-polarised): 61 s on 32 vCPUs (AMD EPYC)."]}}